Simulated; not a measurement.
{"formula": "CuAl3As2Se2", "space_group": "P-4m2", "property": "second-order optical susceptibility", "method": {"name": "r²SCAN perturbation theory to third order, for the electrons at low frequency with the ions held", "program": "The DFT code for the response for the crystal's structure, with our own scripts for the figures over directions", "known_error": "In our tests on CdTe, ZnGeP₂, GaAs and ZnO, whose gaps in r²SCAN are under 1.5 eV, the largest entries were 1.2, 1.2, 1.35 and 3.2 times those measured with infrared light (ZnO's by Zu et al., arXiv:2304.14532), and a smaller entry was far rougher."}, "notes": ["The response has local fields but no excitons, and keeps r²SCAN's own gap, which is about 1.4 eV on its k-mesh, though a mesh can miss the band edges.", "d is half of χ⁽²⁾, in Voigt's notation with x, y and z along a, b and c. Symmetry, and Kleinman's at low frequency, gives the entries that aren't listed, and all change sign in the inverted crystal.", "A powder's d is Kurtz and Perry's root mean square over orientations, which ignores phase matching. The largest d is a size, without its sign.", "Copper's filled 3d levels lie too high in r²SCAN, which often makes the gap far too narrow, so the electrons' response may be several times too large.", "The remaining notes are on the crystal's structure and ground state.", "r²SCAN puts Cu's and Ag's filled d levels too high, so such a compound's gap is typically 0.6 to 1.1 eV too narrow, and can close."], "values": {"powder_d_pm_per_V": 7.85, "largest_d_with_pump_and_harmonic_polarised_alike_pm_per_V": 10.7, "light_polarised_for_that_d": "at θ = 55° from z and φ = 0° from x", "d_pm_per_V": {"d31": 9.29}, "refractive_indices_for_light_polarised": {"across c": 2.749, "along c": 2.783}, "miller_ratio_pm_per_V": 0.027}, "structure": {"cell": {"a": 3.972, "c": 11.271}, "sites": [["Cu", "1a", 0, 0, 0], ["Al", "1d", 0, 0, 0.5], ["Al", "2f", 0.5, 0.5, 0.2469], ["As", "2g", 0, 0.5, 0.3728], ["Se", "2g", 0, 0.5, 0.8779]], "relaxed_in": "r²SCAN", "starting_structure": "a calculated one, made by putting other elements into a structure from the Materials Project or the Crystallography Open Database and relaxing it with the learned potential PET-OMat"}, "ground_state": {"method": "r²SCAN", "program": "dft", "energy_above_hull_meV_per_atom": 10, "magnetic_order": "none"}, "notes_on_the_results": {"notes": ["Miller's ratio is the powder's d over the cube of the mean linear susceptibility. The run bounds its own numerical error at 0.02 pm/V in an entry of d, which leaves out the errors of the cutoff and the PAW data.", "The structure was relaxed with older ones."]}, "run_times": {"this_property": ["r²SCAN DFPT Raman tensors and χ⁽²⁾ with their ground state (8 atoms, 72 k-points, further k-points of its own for the field's response): 4.7 min on 16 vCPUs (Intel Xeon)."]}}